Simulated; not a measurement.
{"formula": "InGeSe3", "space_group": "P-31m", "property": "relaxed structure and formation energy", "method": {"name": "r²SCAN+rVV10", "program": "dft", "known_error": "On layered crystals in our tests, it missed measured formation enthalpies by 0.08 eV per atom and volumes by 1.9% on average. Its competing phases and elements may have used any of our builds. Put on one zero, their energies agreed within 0.13 meV per atom in nine of ten, but about one magnetic run in fifty ended in another state."}, "notes": ["A learned potential took the relaxation's first steps, and DFT finished it. No distortion of lower symmetry was looked for, except any that an order of spins or orbitals brings, so the crystal may be unstable against one.", "The hull is built from a list of measured and predicted phases of these elements, in the same method. Most of those were relaxed by a learned potential and then loosely by DFT, which in a few left the potential's cell as it was.", "The formation energy is relative to fcc In, diamond Ge and trigonal Se.", "Our list of phases has no other structure of this formula, so none was compared."], "caution": "Some of these results are doubtful; see the notes after them.", "structure": {"cell": {"a": 6.6, "c": 6.79}, "sites": [["In", "2c", "1/3", "2/3", 0], ["Ge", "2e", 0, 0, 0.174], ["Se", "6k", 0.3459, 0, 0.2621]], "relaxed_in": "r²SCAN+rVV10", "before_relaxation": {"source": "a calculated one, made by putting other elements into a structure from the Materials Project or the Crystallography Open Database and relaxing it with the learned potential PET-OMat", "space_group": "P-31m", "cell": {"a": 6.697, "c": 7.539}, "sites": [["In", "2c", "1/3", "2/3", 0], ["Ge", "2e", 0, 0, 0.1587], ["Se", "6k", 0.3467, 0, 0.2389]]}}, "values": {"formation_energy_eV_per_atom": -0.517, "energy_above_hull_meV_per_atom": 0, "cohesive_energy_eV_per_atom": 3.48, "band_gap_eV": 1.03, "gap_is_direct": false, "least_direct_gap_eV": 1.45, "density_g_per_cm3": 5.5, "volume_Å3_per_atom": 25.61, "magnetic_order": "none", "dimensions_of_bonding": 2, "is_polar": false, "nearest_neighbours_Å": {"Ge–Se": 2.36, "In–Se": 2.8}, "neighbours": {"In": "6 Se at 2.80 Å [InSe₆ octahedron, angles 84 to 98°]", "Ge": "3 Se at 2.36 Å and 1 Ge at 2.36 Å [GeSe₃, with angles of 114°]", "Se": "1 Ge at 2.36 Å and 2 In at 2.80 Å"}, "shortest_distances_of_other_pairs_Å": {"In–In": 3.81, "In–Ge": 3.99}, "lowest_mixture_of_other_formulas": [{"formula": "In2Se3", "space_group": "I4_1/amd", "share_of_atoms": 0.5, "formation_energy_eV_per_atom": -0.674, "structure_is_by_analogy": true}, {"formula": "GeSe2", "space_group": "I-42d", "share_of_atoms": 0.3, "formation_energy_eV_per_atom": -0.301, "structure_is_from": "the Materials Project"}, {"formula": "GeSe", "space_group": "R-3m", "share_of_atoms": 0.2, "formation_energy_eV_per_atom": -0.242, "structure_is_from": "Alexandria"}], "energy_above_that_mixture_meV_per_atom": -41}, "notes_on_the_results": {"notes": ["Through its 6 Se, In shares edges with 3 In, and corners with 6 Ge. Through its 3 Se, Ge shares corners with 6 In.", "The strongest bonds, judged by their lengths, form layers, and the shortest contact between those is Se–Se at 3.82 Å.", "The GeSe in the mixture lies 29 meV per atom below a measured form, which is in space group Pnma (COD 1528768).", "No moments survive from a start with parallel spins.", "The band gap is indirect, from a point near k = (0.39, 0.21, 0.12) to Γ. The least direct gap lies at Γ. Here k is in the reciprocal axes of the conventional cell.", "At its size, the gap in r²SCAN+rVV10 is typically 20 to 40% too narrow, by our tests, and can be under half the real one."]}, "run_times": {"relaxation_and_ground_state": ["r²SCAN+rVV10 single point (10 atoms, 4×4×4 k-mesh, spin-polarised): 14 s on 4 vCPUs (AMD EPYC 7R43).", "r²SCAN+rVV10 relaxation, 2 runs (10 atoms): 14 s (4×4×4 k-mesh, 7 steps) and 45 s (192 k-points, 2 steps) on 4 vCPUs.", "r²SCAN+rVV10 single point with band energies, 4 runs (10 atoms, 4×4×4 k-mesh): from 9 s (bands at 42 k-points) to 22 s (bands at 55 k-points) on 4 vCPUs (Intel Xeon), summing to 57 s.", "Together these used 8.7 vCPU-minutes."]}}